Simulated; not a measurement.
{"formula": "GaP", "crystal": "GaP", "space_group": "F-43m", "property": "how much a point defect lowers the lattice thermal conductivity", "of": {"defect": "Hf on Ga's site", "site": "4a (0, 0, 0)", "charge": 1, "unpaired_electrons": 0, "guest's_distance_from_that_site_in_r²SCAN_Å": 0.0, "masses_amu": {"Hf": 178.5, "Ga": 69.7}, "1e20_per_cm3_as_percent_of_the_atoms": 0.2}, "series": ["Defects on Ga's site in GaP, at a charge of +1, as scatterers of heat", "Hf on Ga's site in GaP, at each charge, as a scatterer of heat", "Hf on Ga's site in different crystals, at a charge of +1, as a scatterer of heat"], "method": {"programs": "VASP 6.6.1 for the forces, phono3py 4.13 for three-phonon scattering and the Boltzmann equation, FourPhonon 1.3 for four-phonon scattering, and our own scripts for the sum over the three lowest branches, isotope scattering (by Tamura's formula), relaxations, force constants and T-matrix", "steps": ["The defect's spin and starting structure were taken from a separate search of ours in VASP, among several structures. By that search's energies in r²SCAN, set against HSE06's band edges, this is its stable charge for Fermi levels from 0 to 1.49 eV above the valence-band top, in a gap of 2.26 eV.", "It was relaxed in r²SCAN in supercells of 64 and 216 sites, and from r²SCAN's structure in HSE06 and in PBEsol in 64, each at that method's own lattice constants, in a uniform background charge. Since one k-point can distort a defect in the small supercell, r²SCAN relaxed it there with 4 symmetric ones, and the force that one alone then leaves was taken out of the other two methods' relaxations. Its distances and stretching constants are given for the large supercell in r²SCAN, and for the small one in the other two.", "In each of those, force constants were calculated for the guest and its first neighbours, and for any far-moved or spin-bearing atoms and their neighbours, by moves of ±0.02 Å, with symmetry used for equivalent atoms. In r²SCAN's small supercell that was done for the nearest 17 atoms, out to about the second neighbours, and every method takes the outer ones' part from there. HSE06 and PBEsol take the change from the small supercell to the large one from r²SCAN. Further out, to about 11 Å, the change in the force constants comes from the defect's strain and the pure crystal's third-order constants.", "Each phonon's rate of scattering is the T-matrix's, which holds to all orders for one defect in an endless crystal (after Mingo and others, 2010). It's averaged over the defect's orientations, multiplied by the concentration, and added to the phonon's other rates. A rate that is given for a frequency is a weighted mean over the phonons within about 12% of it, each scaled to it as the fourth power (or within about 20% and as the square, for the pure crystal's). So near a sharp resonance it can be far from the rate at that very frequency. Mass and bonds interfere, so their separate parts don't add up to the whole. A resonance here is a frequency at which one scattering channel's phase shift rises through an odd multiple of π/2, where that channel scatters as strongly as it can. It may be sharp or very broad, and is counted only if the shift goes on by at least 0.1π before it falls back. The shifts are found with the crystal's spectrum smoothed over about 0.2% of its highest frequency, so a resonance that needs a sharper feature of that spectrum, such as a flat band's edge, isn't counted. In 200 tests on coarser grids of frequencies and wavevectors, 96% gave the same result within 3%. In the others the lowest resonance moved by up to 60%, or was found on only one grid.", "The pure crystal was relaxed in each method, at 0 K and with no thermal expansion. HSE06's was relaxed in r²SCAN with the hybrid's change in the forces and stress added, as found in a supercell of 64 atoms.", "Its harmonic force constants come from moving each atom by ±0.02 Å, in r²SCAN in a supercell of 216 atoms. HSE06's and PBEsol's are those, plus the method's own difference from r²SCAN in 64 atoms. Each supercell has one k-point, away from Γ, and a cutoff of 420 eV. The host's Ga has its d shell in the PAW core. The dipoles' long-range part has VASP's Born charges in PBEsol, and the electronic permittivity in r²SCAN from our DFT code. It's multiplied by 1.02 in HSE06 and 0.89 in PBEsol, as fitted to their distant force constants.", "Its third- and fourth-order constants were fitted to the forces in small, randomly shaken supercells, in r²SCAN and in PBEsol. HSE06 has no fit of its own. It takes r²SCAN's, with the third order multiplied by 1.01, the ratio of the two methods' cubic forces in one shaken supercell.", "The conductivity is the lattice's alone, with three-phonon, four-phonon and natural isotope scattering, and is a mean over directions unless one is named. Relaxation times were summed over a mesh of 29,791 wavevectors, except in the three lowest branches, which our own script summed over 6,000 distinct ones that crowd towards Γ. There the three- and four-phonon rates are interpolated, with the three-phonon ones near Γ calculated on meshes two and four times as fine. For longer waves than were calculated, both are taken to fall as the square of the frequency. What the full solution of the Boltzmann equation adds to the relaxation times' result was taken from a mesh of 9,261 wavevectors, and the tunnelling between branches was added."], "known_error": "This method missed our pass mark against measurements at 300 K. For 11 impurities that give few free carriers, r²SCAN's added thermal resistivity is typically off by a factor of 1.6, either way, where the mark was 1.5. The worst three are off by 2.5 to 3, and the conductivity itself typically by 22%. Of 21 pairs of their samples that differ clearly, 15 are in the right order. A twelfth impurity gave no result. It's much worse for dopants that give free carriers. For five in Si, 3C-SiC and GaN, the measured added resistivity is typically four times r²SCAN's, and can be far more, probably because the carriers' own scattering is left out. So these values aren't those of a crystal with that many free carriers. The change in the force constants is cut off beyond the nearest atoms, in every method alike. Against r²SCAN's own forces for a frozen sound wave, on ten dopants, that put the bonds' part of the scattering off by about 10% in the middle of the acoustic band, and by a typical factor of 1.5 (2.7 at worst) at the lowest frequencies tested, either way. Against published calculations of 12 defects, r²SCAN's added resistivity is within 40% for nine. For three shallow dopants it's about two to four times smaller than theirs, which we haven't explained."}, "results": {"r²SCAN": {"mean_conductivity_at_300_K_without_free_carriers_W_per_m_K": {"pure": 103, "1e17 per cm³": 101, "1e18 per cm³": 90.6, "1e19 per cm³": 61.4, "1e20 per cm³": 31.2, "1e21 per cm³": 12.9}, "defects_per_cm3_that_lower_it_by": {"a tenth": 8e+17, "half": 2e+19}, "with_1e20_defects_per_cm3": {"fall_at_300_K_percent": 70, "added_thermal_resistivity_at_300_K_m_K_per_kW": 22, "conductivity_at_300_K_with_part_of_the_scattering_W_per_m_K": {"the change of mass alone": 37.7, "the change of the bonds alone": 46.4}, "other_conductivities_W_per_m_K": {"at 200 K": {"pure": 173, "with_defects": 44.5}, "at 400 K": {"pure": 71.1, "with_defects": 24.7}, "at 600 K": {"pure": 42.1, "with_defects": 17.8}, "with boundaries that limit free paths to 20 nm, at 300 K": {"pure": 8.03, "with_defects": 5.69}, "with boundaries that limit free paths to 100 nm, at 300 K": {"pure": 22.3, "with_defects": 10.9}, "with boundaries that limit free paths to 1000 nm, at 300 K": {"pure": 58.9, "with_defects": 18.0}}, "below_which_half_of_the_heat_is_carried_by_relaxation_times_at_300_K": {"frequency_THz": {"pure": 2.1}, "free_path_nm": {"pure": 770}}, "mean_scattering_rates_of_phonons_at_300_K_per_ns": {"0.5 THz": {"by_the_defects": 0.048, "by_their_mass_alone": 0.024, "by_their_bonds_alone": 0.024, "in_the_pure_crystal": 0.77}, "1 THz": {"by_the_defects": 1.1, "by_their_mass_alone": 0.53, "by_their_bonds_alone": 0.44, "in_the_pure_crystal": 5.0}, "1.5 THz": {"by_the_defects": 12, "by_their_mass_alone": 5.6, "by_their_bonds_alone": 2.9, "in_the_pure_crystal": 3.6}, "2 THz": {"by_the_defects": 190, "by_their_mass_alone": 78, "by_their_bonds_alone": 14, "in_the_pure_crystal": 3.9}, "3 THz": {"by_the_defects": 79, "by_their_mass_alone": 41, "by_their_bonds_alone": 59, "in_the_pure_crystal": 28}, "4 THz": {"by_the_defects": 49, "by_their_mass_alone": 30, "by_their_bonds_alone": 29, "in_the_pure_crystal": 160}}}, "lowest_resonance": {"frequency_THz": 2.1}, "the_guest's_neighbours": [{"to": "4 P", "distance_Å": 2.49, "stretching_constant_eV_per_Å2": 9.7}], "Ga's_neighbours_in_the_pure_crystal": [{"to": "4 P", "distance_Å": 2.37, "stretching_constant_eV_per_Å2": 6.4}], "principal_stiffnesses_against_moving_that_atom_alone_eV_per_Å2": {"Hf": [15.6, 15.6, 15.6], "Ga in the pure crystal": [10.9, 10.9, 10.9]}}, "HSE06": {"mean_conductivity_at_300_K_without_free_carriers_W_per_m_K": {"pure": 113, "1e17 per cm³": 111, "1e18 per cm³": 98.1, "1e19 per cm³": 65.6, "1e20 per cm³": 33.0, "1e21 per cm³": 13.6}, "defects_per_cm3_that_lower_it_by": {"a tenth": 6.8e+17, "half": 1.8e+19}, "with_1e20_defects_per_cm3": {"fall_at_300_K_percent": 71, "added_thermal_resistivity_at_300_K_m_K_per_kW": 21, "conductivity_at_300_K_with_part_of_the_scattering_W_per_m_K": {"the change of mass alone": 40.3, "the change of the bonds alone": 48.4}, "other_conductivities_W_per_m_K": {"at 200 K": {"pure": 189, "with_defects": 46.8}, "at 400 K": {"pure": 78.3, "with_defects": 26.2}, "at 600 K": {"pure": 46.7, "with_defects": 18.9}, "with boundaries that limit free paths to 20 nm, at 300 K": {"pure": 8.41, "with_defects": 5.91}, "with boundaries that limit free paths to 100 nm, at 300 K": {"pure": 23.6, "with_defects": 11.4}, "with boundaries that limit free paths to 1000 nm, at 300 K": {"pure": 63.2, "with_defects": 18.8}}, "below_which_half_of_the_heat_is_carried_by_relaxation_times_at_300_K": {"frequency_THz": {"pure": 2.1}, "free_path_nm": {"pure": 840}}, "mean_scattering_rates_of_phonons_at_300_K_per_ns": {"0.5 THz": {"by_the_defects": 0.049, "by_their_mass_alone": 0.023, "by_their_bonds_alone": 0.025, "in_the_pure_crystal": 0.75}, "1 THz": {"by_the_defects": 1.1, "by_their_mass_alone": 0.51, "by_their_bonds_alone": 0.45, "in_the_pure_crystal": 4.4}, "1.5 THz": {"by_the_defects": 12, "by_their_mass_alone": 5.3, "by_their_bonds_alone": 3.0, "in_the_pure_crystal": 3.4}, "2 THz": {"by_the_defects": 210, "by_their_mass_alone": 72, "by_their_bonds_alone": 14, "in_the_pure_crystal": 3.5}, "3 THz": {"by_the_defects": 82, "by_their_mass_alone": 42, "by_their_bonds_alone": 66, "in_the_pure_crystal": 24}, "4 THz": {"by_the_defects": 51, "by_their_mass_alone": 29, "by_their_bonds_alone": 30, "in_the_pure_crystal": 120}}}, "lowest_resonance": {"frequency_THz": 2.1}, "the_guest's_neighbours": [{"to": "4 P", "distance_Å": 2.49, "stretching_constant_eV_per_Å2": 9.8}], "Ga's_neighbours_in_the_pure_crystal": [{"to": "4 P", "distance_Å": 2.37, "stretching_constant_eV_per_Å2": 6.7}], "principal_stiffnesses_against_moving_that_atom_alone_eV_per_Å2": {"Hf": [15.5, 15.5, 15.5], "Ga in the pure crystal": [11.3, 11.3, 11.3]}}, "PBEsol": {"mean_conductivity_at_300_K_without_free_carriers_W_per_m_K": {"pure": 98.3, "1e17 per cm³": 96.6, "1e18 per cm³": 86.3, "1e19 per cm³": 59.0, "1e20 per cm³": 30.2, "1e21 per cm³": 12.7}, "defects_per_cm3_that_lower_it_by": {"a tenth": 7.6e+17, "half": 2.1e+19}, "with_1e20_defects_per_cm3": {"fall_at_300_K_percent": 69, "added_thermal_resistivity_at_300_K_m_K_per_kW": 23, "conductivity_at_300_K_with_part_of_the_scattering_W_per_m_K": {"the change of mass alone": 38.1, "the change of the bonds alone": 40.9}, "other_conductivities_W_per_m_K": {"at 200 K": {"pure": 168, "with_defects": 42.8}, "at 400 K": {"pure": 66.4, "with_defects": 23.8}, "at 600 K": {"pure": 38.3, "with_defects": 17.1}, "with boundaries that limit free paths to 20 nm, at 300 K": {"pure": 8.13, "with_defects": 5.67}, "with boundaries that limit free paths to 100 nm, at 300 K": {"pure": 22.0, "with_defects": 10.6}, "with boundaries that limit free paths to 1000 nm, at 300 K": {"pure": 56.3, "with_defects": 17.2}}, "below_which_half_of_the_heat_is_carried_by_relaxation_times_at_300_K": {"frequency_THz": {"pure": 2.0}, "free_path_nm": {"pure": 760}}, "mean_scattering_rates_of_phonons_at_300_K_per_ns": {"0.5 THz": {"by_the_defects": 0.069, "by_their_mass_alone": 0.029, "by_their_bonds_alone": 0.039, "in_the_pure_crystal": 0.88}, "1 THz": {"by_the_defects": 1.6, "by_their_mass_alone": 0.7, "by_their_bonds_alone": 0.76, "in_the_pure_crystal": 3.4}, "1.5 THz": {"by_the_defects": 26, "by_their_mass_alone": 9.1, "by_their_bonds_alone": 5.7, "in_the_pure_crystal": 3.5}, "2 THz": {"by_the_defects": 180, "by_their_mass_alone": 120, "by_their_bonds_alone": 33, "in_the_pure_crystal": 5.6}, "3 THz": {"by_the_defects": 67, "by_their_mass_alone": 27, "by_their_bonds_alone": 55, "in_the_pure_crystal": 32}, "4 THz": {"by_the_defects": 48, "by_their_mass_alone": 27, "by_their_bonds_alone": 33, "in_the_pure_crystal": 110}}}, "lowest_resonance": {"frequency_THz": 1.9}, "the_guest's_neighbours": [{"to": "4 P", "distance_Å": 2.48, "stretching_constant_eV_per_Å2": 9.6}], "Ga's_neighbours_in_the_pure_crystal": [{"to": "4 P", "distance_Å": 2.37, "stretching_constant_eV_per_Å2": 6.5}], "principal_stiffnesses_against_moving_that_atom_alone_eV_per_Å2": {"Hf": [15.0, 15.0, 15.0], "Ga in the pure crystal": [10.6, 10.6, 10.6]}}}, "agreement": "At 300 K, 1e20 of these defects per cm³ lower the mean conductivity by 70% in r²SCAN, 71% in HSE06 and 69% in PBEsol. So the methods agree closely on the added resistivity, whose largest value is 1.07 times the smallest. Beside that of the Ga that it replaces, the guest's mean stiffness is 42% higher in r²SCAN, 38% higher in HSE06 and 41% higher in PBEsol. In every method the changes of mass and of the bonds scatter about equally. The lowest resonance is at 2.1 THz in r²SCAN, 2.1 THz in HSE06 and 1.9 THz in PBEsol.", "structure": {"host": {"cell_in_Å": {"r²SCAN": {"a": 5.467}, "HSE06": {"a": 5.463}, "PBEsol": {"a": 5.474}}, "sites_in_r²SCAN": [["Ga", "4a", 0.0, 0.0, 0.0], ["P", "4c", 0.25, 0.25, 0.25]], "starting_structure": "a measured one from the Crystallography Open Database"}, "the_guest's_place_in_r²SCAN_as_fractions_of_the_cell": [0.0, 0.0, 0.0], "nearby_atoms_in_r²SCAN_in_Å_from_the_guest_with_x_along_a_and_y_in_the_plane_of_a_and_b": [["Hf", 0.0, 0.0, 0.0], ["P", 1.44, 1.44, 1.44], ["P", -1.44, -1.44, 1.44], ["P", -1.44, 1.44, -1.44], ["P", 1.44, -1.44, -1.44], ["Ga", 2.78, 2.78, -0.02], ["Ga", -2.78, -2.78, -0.02], ["Ga", -2.78, -0.02, -2.78], ["Ga", 0.02, 2.78, -2.78], ["Ga", 2.78, -0.02, 2.78], ["Ga", 0.02, -2.78, 2.78], ["Ga", 2.78, -2.78, 0.02], ["Ga", -0.02, -2.78, -2.78], ["Ga", 2.78, 0.02, -2.78], ["Ga", -2.78, 2.78, 0.02], ["Ga", -2.78, 0.02, 2.78], ["Ga", -0.02, 2.78, 2.78]]}, "notes": {"on all the methods": ["These values are for this defect alone, spread at random, with no clusters or precipitates. The higher concentrations may be far more than the crystal can dissolve.", "A charged defect comes with free carriers or with other defects that balance its charge, and their own scattering is left out, as is any heat that carriers conduct. For a shallow dopant, the free carriers can scatter more than the dopant does.", "The charge's pull on the ions is included only within the supercell. In 16 tests in r²SCAN, carrying it on to 11 Å by Coulomb's law typically raised the added resistivity by about 10% (from −4 to +21%), so it's probably a little low here, unless other charges screen that pull. The rates at the lowest frequencies typically rose by half, and at most nearly threefold, while some others fell. In 56 more tests it moved the lowest resonance by over 10% in about a tenth, and at most by a factor of two.", "Spin–orbit coupling is left out.", "In r²SCAN, the added resistivity at 1e20 per cm³ changes by 0.2% without the finest mesh of wavevectors, by relaxation times, and by 1.8% if the second neighbours' own force constants come from the strain alone.", "In the small supercell, one k-point leaves a force of up to 0.14 eV/Å in r²SCAN on the structure that was relaxed with several. So the defect feels its periodic images strongly there, and the other methods' differences from r²SCAN are less sure.", "The pure crystal's own force constants and scattering rates were calculated once beforehand, in 113 core-hours, which the runs below leave out.", "VASP prints its BRMIX warning once in a charged cell's first, rough run, since that starts from neutral atoms' density. That one is harmless."], "on r²SCAN": ["Left free, it lost some of the symmetry of r²SCAN's structure in the small supercell, but gained under 1 meV by that. The single k-point lacks that symmetry too and is the likely cause, so it was relaxed again with the symmetry held, and that is the structure used."]}, "run_times": ["r²SCAN relaxation in VASP, 3 runs (64 to 216 atoms): 264 to 882 s each on 32 vCPUs (AMD EPYC, Intel Xeon).", "r²SCAN relaxation in VASP (64 atoms): 48 s on 16 vCPUs (AMD EPYC).", "r²SCAN force constants in VASP (64 atoms): 809 s on 16 vCPUs (AMD EPYC).", "the change in the force constants, and the supercell's stability, 4 runs: 1 to 2 s each on 4 vCPUs (AMD EPYC).", "r²SCAN force constants in VASP, 2 runs (216 atoms): 747 to 1,775 s each on 32 vCPUs (AMD EPYC, Intel Xeon).", "the T-matrix, and the Boltzmann equation in phono3py, 3 runs: 297 to 461 s each on 16 vCPUs (AMD EPYC, Intel Xeon).", "the scattering's phase shifts, for any resonances, 3 runs: 69 to 95 s each on 16 vCPUs (AMD EPYC, Intel Xeon).", "HSE06 relaxation in VASP (64 atoms): 335 s on 16 vCPUs (AMD EPYC).", "HSE06 force constants in VASP (64 atoms): 1,620 s on 16 vCPUs (AMD EPYC).", "PBEsol relaxation in VASP (64 atoms): 60 s on 16 vCPUs (AMD EPYC).", "PBEsol force constants in VASP (64 atoms): 213 s on 16 vCPUs (AMD EPYC)."]}